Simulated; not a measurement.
{"formula": "PbMg2Cl6", "space_group": "P-31m", "property": "relaxed structure and formation energy", "method": {"name": "r²SCAN+rVV10", "program": "dft"}, "notes": ["A learned potential took the relaxation's first steps, and DFT finished it. No distortion of lower symmetry was looked for, except any that an order of spins or orbitals brings, so the crystal may be unstable against one.", "The values with spin–orbit coupling rest on a further run, with no atom moved. All the others leave it out. In our tests on four compounds of Pb, formation energies lay 0.12 eV per atom below measured enthalpies on average without the coupling, and 0.03 below with it.", "The hull is built from a list of measured and predicted phases of these elements, in the same method. Most of those were relaxed by a learned potential and then loosely by DFT, which in a few left the potential's cell as it was.", "Without spin–orbit coupling, which lowers free atoms of Tl, Pb, Bi and Po, the cohesive energy is too high.", "The formation energy is relative to fcc Pb, hcp Mg and Cl₂ molecules.", "Our list of phases has no other structure of this formula, so none was compared.", "Without spin–orbit coupling, the gap in r²SCAN+rVV10 of a halide of Tl or Pb is typically about 10% too narrow.", "With spin–orbit coupling a gap in r²SCAN+rVV10 is usually too narrow, so it needn't be nearer the real one than the gap without."], "values": {"formation_energy_eV_per_atom": -1.952, "energy_above_hull_meV_per_atom": 23, "cohesive_energy_eV_per_atom": 3.57, "band_gap_eV": 4.69, "gap_is_direct": false, "least_direct_gap_eV": 4.76, "density_g_per_cm3": 3.49, "volume_Å3_per_atom": 24.76, "magnetic_order": "none", "formation_energy_with_spin_orbit_eV_per_atom": -1.915, "band_gap_with_spin_orbit_eV": 3.66, "least_direct_gap_with_spin_orbit_eV": 3.66, "dimensions_of_bonding": 3, "is_polar": false, "nearest_neighbours_Å": {"Mg–Cl": 2.5, "Pb–Cl": 2.89}, "neighbours": {"Pb": "6 Cl at 2.89 Å [PbCl₆ octahedron]", "Mg": "6 Cl at 2.50 Å [MgCl₆ octahedron, angles 83 to 95°]", "Cl": "2 Mg at 2.50 Å (97° apart) and 1 Pb at 2.89 Å"}, "shortest_distances_of_other_pairs_Å": {"Mg–Mg": 3.73}, "lowest_mixture_of_other_formulas": [{"formula": "MgCl2", "space_group": "R-3m", "share_of_atoms": 0.667, "formation_energy_eV_per_atom": -2.229, "structure_is_from": "the Materials Project"}, {"formula": "PbCl2", "space_group": "Pnma", "share_of_atoms": 0.333, "formation_energy_eV_per_atom": -1.464, "structure_is_from": "the Materials Project"}], "energy_above_that_mixture_meV_per_atom": 23}, "structure": {"cell": {"a": 6.466, "c": 6.155}, "sites": [["Pb", "1a", 0, 0, 0], ["Mg", "2d", "1/3", "2/3", 0.5], ["Cl", "6k", 0.3659, 0, 0.2706]], "relaxed_in": "r²SCAN+rVV10", "before_relaxation": {"source": "a calculated one from the Alexandria database", "space_group": "P-31m", "cell": {"a": 6.55, "c": 6.267}, "sites": [["Pb", "1a", 0, 0, 0], ["Mg", "2d", "1/3", "2/3", 0.5], ["Cl", "6k", 0.3641, 0, 0.2742]]}}, "notes_on_the_results": {"notes": ["Through its 6 Cl, Pb shares corners with 12 Mg. Through its 6 Cl, Mg shares edges with 3 Mg, and corners with 6 Pb.", "The relaxed crystal is itself among the listed phases, one from Alexandria.", "No moments survive from a start with parallel spins.", "The band gap is indirect, from A to a point near k = (0.29, 0.24, 0.29). The least direct gap lies at a point near k = (0.33, 0.32, 0.18). Here k is in the reciprocal axes of the conventional cell."], "on_the_method": {"known_error": "On compounds with a large volume per atom in our tests, it missed measured formation enthalpies by 0.06 eV per atom and volumes by 1.7% on average. Its competing phases and elements may have used any of our builds. Put on one zero, their energies agreed within 0.13 meV per atom in nine of ten, but about one magnetic run in fifty ended in another state."}}, "run_times": {"relaxation_and_ground_state": ["The learned potential PET-MAD, first guess at the structure, which DFT may not use (9 atoms): 10 s on 4 vCPUs (Intel Xeon).", "r²SCAN+rVV10 single point, 3 runs (9 atoms): from 6 s (4×4×4 k-mesh, spin-polarised) to 7 s (36 k-points) on 4 vCPUs, summing to 19 s.", "r²SCAN+rVV10 relaxation (9 atoms, 4×4×4 k-mesh, 5 steps): 6 s on 4 vCPUs (AMD EPYC).", "r²SCAN+rVV10 single point with band energies, 3 runs (9 atoms, 4×4×4 k-mesh): from 5 s (bands at 12 k-points) to 15 s (bands at 52 k-points) on 4 vCPUs, summing to 30 s.", "r²SCAN+rVV10+SOC single point with band energies, 2 runs (9 atoms, 36 k-points): 12 s (with a search for the band edges over many further k-points) and 14 s (bands at 11 k-points) on 16 vCPUs (Intel Xeon).", "Together these used 11 vCPU-minutes."]}}